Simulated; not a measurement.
{"formula": "Cu3HfTe4", "space_group": "P-43m", "property": "relaxed structure and formation energy", "method": {"name": "r²SCAN+rVV10", "program": "dft"}, "notes": ["A learned potential took the relaxation's first steps, and DFT finished it. No distortion of lower symmetry was looked for, except any that an order of spins or orbitals brings, so the crystal may be unstable against one.", "The values with spin–orbit coupling rest on a further run, with no atom moved. All the others leave it out.", "The hull is built from a list of measured and predicted phases of these elements, in the same method. Most of those were relaxed by a learned potential and then loosely by DFT, which in a few left the potential's cell as it was.", "In our tests the cohesive energies of 22 transition metals missed by 0.4 eV per atom on average, and a compound carries its elements' errors in proportion.", "The states at the Fermi level are averaged over about 0.1 eV.", "The formation energy is relative to fcc Cu, hcp Hf and trigonal Te.", "Our list of phases has no other structure of this formula, so none was compared."], "values": {"formation_energy_eV_per_atom": -0.377, "energy_above_hull_meV_per_atom": 50, "cohesive_energy_eV_per_atom": 4.01, "band_gap_eV": 0.0, "states_at_fermi_level_per_eV_per_atom": 0.68, "unenhanced_sommerfeld_coefficient_mJ_per_K2_per_mol_of_atoms": 1.59, "density_g_per_cm3": 7.06, "volume_Å3_per_atom": 25.86, "magnetic_order": "none", "formation_energy_with_spin_orbit_eV_per_atom": -0.376, "band_gap_with_spin_orbit_eV": 0.0, "states_at_fermi_level_with_spin_orbit_per_eV_per_atom": 0.65, "dimensions_of_bonding": 3, "is_polar": false, "nearest_neighbours_Å": {"Cu–Te": 2.62, "Hf–Te": 2.73}, "neighbours": {"Cu": "4 Te at 2.62 Å and 2 Hf at 2.96 Å [CuTe₄ tetrahedron, angles 106 to 117°]", "Hf": "4 Te at 2.73 Å and 6 Cu at 2.96 Å [HfTe₄ tetrahedron]", "Te": "3 Cu at 2.62 Å and 1 Hf at 2.73 Å"}, "lowest_mixture_of_other_formulas": [{"formula": "Cu2HfTe3", "space_group": "C2/m", "share_of_atoms": 0.75, "formation_energy_eV_per_atom": -0.547, "structure_is_from": "the Materials Project"}, {"formula": "CuTe", "space_group": "Pmmn", "share_of_atoms": 0.25, "formation_energy_eV_per_atom": -0.069, "structure_is_from": "the Materials Project"}], "energy_above_that_mixture_meV_per_atom": 50}, "structure": {"cell": {"a": 5.915}, "sites": [["Cu", "3c", 0, 0.5, 0.5], ["Hf", "1b", 0.5, 0.5, 0.5], ["Te", "4e", 0.2333, 0.2333, 0.2333]], "relaxed_in": "r²SCAN+rVV10", "before_relaxation": {"source": "a calculated one from the Alexandria database", "space_group": "P-43m", "cell": {"a": 6.007}, "sites": [["Cu", "3c", 0, 0.5, 0.5], ["Hf", "1b", 0.5, 0.5, 0.5], ["Te", "4e", 0.2357, 0.2357, 0.2357]]}}, "notes_on_the_results": {"notes": ["Through its 4 Te, Cu shares edges with 2 Hf, and corners with 8 Cu (Cu–Te–Cu 106°). Through its 4 Te, Hf shares edges with 6 Cu.", "The relaxed crystal is itself among the listed phases, one from Alexandria.", "No lower state came from starting with parallel or opposed spins."], "on_the_method": {"known_error": "On compounds with a large volume per atom in our tests, it missed measured formation enthalpies by 0.06 eV per atom and volumes by 1.7% on average. Its competing phases and elements may have used any of our builds. Put on one zero, their energies agreed within 0.13 meV per atom in nine of ten, but about one magnetic run in fifty ended in another state."}}, "run_times": {"relaxation_and_ground_state": ["The learned potential PET-MAD, first guess at the structure, which DFT may not use (8 atoms): 13 s on 4 vCPUs (Intel Xeon).", "r²SCAN+rVV10 single point, 7 runs (8 atoms): from 12 s (54 k-points, spin-polarised) to 29 s (256 k-points, spin-polarised, light settings) on 4 vCPUs (AMD EPYC), summing to 2.0 min.", "r²SCAN+rVV10 single point, 2 runs (16 atoms, 128 k-points, spin-polarised, light settings): 17 to 24 s each on 16 vCPUs (AMD EPYC).", "r²SCAN+rVV10 relaxation (8 atoms, 256 k-points, 5 steps): 12 s on 16 vCPUs (AMD EPYC).", "r²SCAN+rVV10 single point with band energies (8 atoms, 256 k-points, bands at 72 k-points): 20 s on 4 vCPUs (AMD EPYC).", "r²SCAN+rVV10 single point with density of states (8 atoms, 5×5×5 k-mesh, 10×10×10 k-mesh for the density of states): 18 s on 4 vCPUs (AMD EPYC).", "r²SCAN+rVV10+SOC single point with density of states (8 atoms, 5×5×5 k-mesh, 10×10×10 k-mesh for the density of states): 17 s on 16 vCPUs (AMD EPYC).", "Together these used 30 vCPU-minutes."]}}